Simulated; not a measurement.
{"formula": "BiRu2O6", "space_group": "P-31m", "property": "magnetocrystalline anisotropy and orbital moments", "method": {"name": "r²SCAN with spin–orbit coupling, in the projected form, by second variation", "program": "dft", "known_error": "On insulators with first-row d³ or high-spin d⁵ ions in our tests, it missed the measured anisotropy by up to 0.35 meV per magnetic atom. On eight of those in the DFT code, second variation missed by up to 0.13 meV, which was half of that crystal's measured value, and gave the wrong sign for one with a tiny anisotropy. r²SCAN has no unique form for spins that can tilt. On 60 random magnets with small cells, in the DFT code but with older PAW data and coarser k-meshes, the spin–orbit part in its multicollinear form, which we trust less, differed from the projected form's by a median of 21%, and had the other sign for 6. In the projected form, second variation came within 10% of self-consistent runs for 56 of the 58 of those that had both."}, "notes": ["With so heavy an element, second variation can be a third off a self-consistent result.", "With 4d and 5d ions we have set three insulators against measurements, whose sizes are uncertain by a factor of two or three. For SrRu₂O₆ and NaOsO₃ r²SCAN gave the measured easy axis, but a smaller size, by up to about five times, or fifteen with canting left out. For (NH₄)₂ReF₆, with rubidium standing in for its ammonium, it gave about twice the size that a powder's susceptibility suggests, and the other sign.", "The anisotropy is for 0 K, and includes the dipolar energy. We haven't tested the orbital moments against measurements.", "The remaining notes are on the crystal's structure and ground state.", "The ground state's two gaps alone don't show whether spin–orbit coupling has inverted the bands.", "The magnetic orders were compared without spin–orbit coupling, which is strong on Ru, and can change which is lowest.", "r²SCAN can choose the wrong magnetic order, or give one to a crystal that really has none."], "caution": "The crystal's structure or ground state is in some doubt; see the notes after the results.", "structure": {"cell": {"a": 5.198, "c": 4.924}, "sites": [["Bi", "1a", 0, 0, 0], ["Ru", "2d", "1/3", "2/3", 0.5], ["O", "6k", 0.3643, 0, 0.2838]], "relaxed_in": "r²SCAN", "starting_structure": "a calculated one from the Alexandria database"}, "values": {"anisotropy_constant_MJ_per_m3": 1.56, "anisotropy_energy_meV_per_magnetic_atom": 0.56, "easy_axis": "c", "direction_is_clear_of_the_known_error": true, "orbital_moments_μB": {"spins along c": {"Ru": -0.009, "O": 0.008}, "spins along [1 −1 0]": {"Ru": 0.003, "O": 0.005}}}, "ground_state": {"method": "r²SCAN", "program": "dft", "energy_above_hull_meV_per_atom": 28, "magnetic_order": "antiferromagnetic"}, "notes_on_the_results": {"notes": ["In the calculated order, spins are parallel out to 3.00 Å, and opposed in all of the Ru–Ru pairs at 4.92 Å and in none at 5.20 Å. The real crystal's pattern can be another.", "Spin–orbit coupling is added to the collinear state by second variation. In r²SCAN the spin moments within atomic spheres are Ru ±1.29, O ±0.19 μB. Without spin–orbit coupling, and on a rough k-mesh, the gap is about 0.3 eV.", "The easy axis is c. Spins at right angles to it, along [1 −1 0], cost 0.56 meV per magnetic atom more, so K = 1.56 MJ/m³, to within about 0.06 from the k-points and their smearing.", "In meV per magnetic atom, the energy along [1 −1 0] less that along c is made of +0.61 from spin–orbit coupling in second variation and −0.05 from the dipolar fields between the atoms (without a sample's shape). Half the change in each element's spin–orbit energy is Bi +0.27, Ru +0.41, O +0.04. That splits what two elements cause together equally between them, and would add up to the first part if second order were exact.", "Orbital moments are means over a site's atoms, projected on orthogonalised (Löwdin) atomic orbitals, in second variation, and positive where parallel to the atom's spin.", "The dipolar part is summed over the spin density of the run without spin–orbit coupling. It leaves out each atom's field on itself, taking an atom to be all the points that lie nearest to it. With touching spheres as the atoms, it would be −0.04 meV per magnetic atom, in place of −0.05.", "In its projected form, r²SCAN sees the spin density only along the direction that is being tested, so a tilt of the spins away from that direction has no exchange field.", "The finest k-mesh has 600 points, with a smearing of 0.05 eV. The directions are compared by their free energies at that smearing. The PAW data and the cutoff, of 594 eV, are the defaults of the DFT code.", "The remaining notes are on the crystal's structure and ground state.", "Without a U, the gap in r²SCAN of a compound with moments on an open d shell can be several times too narrow."]}, "run_times": {"this_property": ["r²SCAN single point (18 atoms, 75 k-points, spin-polarised): 69 s on 4 vCPUs (Intel Xeon).", "NumPy and SciPy, dipolar sum over the spin density: 40 s on 4 vCPUs (Intel Xeon).", "r²SCAN single point with force-theorem magnetic anisotropy, continued from the converged state (18 atoms, 75 k-points, 600-point k-mesh for the non-self-consistent bands, spin-polarised): 10 min on 4 vCPUs (Intel Xeon).", "Together these used 49 vCPU-minutes."]}}